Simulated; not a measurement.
{"formula": "C14H18Cl2N2O2Ti", "space_group": "Cc", "property": "spin–orbit splittings at the band edges", "method": {"name": "r²SCAN with spin–orbit coupling", "program": "dft", "known_error": "In our tests on 11 semiconductors with no atom heavier than tellurium, r²SCAN's split-off energies were typically 5% under the measured ones (in Carrier and Wei, arXiv:cond-mat/0403409), while its gaps are usually too narrow, and its spin splittings have had only one test against measurement (Sakano et al., arXiv:1205.3005)."}, "notes": ["The bands, and so the gap, were made self-consistent with spin–orbit coupling, with no atom moved.", "The remaining notes are on the crystal's structure and ground state.", "In a crystal of molecules, the gap in r²SCAN+rVV10 was typically 35 to 45% narrower than by G₀W₀ in our tests."], "caution": "The crystal's structure or ground state is in some doubt; see the notes after the results.", "structure": {"cell": {"a": 6.527, "b": 15.542, "c": 15.896, "beta": 93.69}, "sites": [["N", "4a", 0.008, 0.0411, 0.003], ["N", "4a", 0.0493, 0.0993, 0.1735], ["H", "4a", 0.0634, 0.1054, 0.8042], ["H", "4a", 0.0335, 0.3865, 0.4519], ["H", "4a", 0.0771, 0.4005, 0.9107], ["H", "4a", 0.0303, 0.1434, 0.4487], ["H", "4a", 0.0808, 0.2864, 0.9196], ["H", "4a", 0.0898, 0.3151, 0.1708], ["H", "4a", 0.1834, 0.3518, 0.0042], ["H", "4a", 0.14, 0.3469, 0.7787], ["H", "4a", 0.178, 0.2133, 0.3885], ["H", "4a", 0.195, 0.3548, 0.3154], ["H", "4a", 0.2554, 0.0421, 0.9286], ["H", "4a", 0.1984, 0.1009, 0.3753], ["H", "4a", 0.2404, 0.4577, 0.5662], ["H", "4a", 0.2747, 0.216, 0.0489], ["H", "4a", 0.2757, 0.1982, 0.7494], ["H", "4a", 0.3262, 0.473, 0.7268], ["H", "4a", 0.3342, 0.2061, 0.5321], ["H", "4a", 0.4358, 0.2126, 0.1415], ["Ti", "4a", 0.2257, 0.0041, 0.6098], ["C", "4a", 0.0285, 0.2524, 0.1853], ["C", "4a", 0.0619, 0.3465, 0.954], ["C", "4a", 0.095, 0.0589, 0.9309], ["C", "4a", 0.1226, 0.1781, 0.1581], ["C", "4a", 0.1784, 0.1517, 0.4216], ["C", "4a", 0.1923, 0.4016, 0.4429], ["C", "4a", 0.2829, 0.3834, 0.3683], ["C", "4a", 0.2779, 0.3373, 0.7456], ["C", "4a", 0.3086, 0.4405, 0.5083], ["C", "4a", 0.3085, 0.1789, 0.1071], ["C", "4a", 0.3522, 0.1508, 0.4901], ["C", "4a", 0.353, 0.2556, 0.7294], ["C", "4a", 0.3807, 0.4081, 0.717], ["C", "4a", 0.4879, 0.4044, 0.362], ["O", "4a", 0.3423, 0.0759, 0.5405], ["O", "4a", 0.3656, 0.0952, 0.0877], ["Cl", "4a", 0.4018, 0.0284, 0.7414], ["Cl", "4a", 0.4566, 0.3992, 0.1393]], "relaxed_in": "r²SCAN+rVV10", "starting_structure": "a measured one from the Crystallography Open Database"}, "values": {"r²SCAN_gap_without_the_coupling_eV": 3.51, "r²SCAN_gap_with_the_coupling_eV": 3.51, "valence_top_at": "Γ", "conduction_bottom_at": "Γ", "valence_spin_splitting_meV": 0, "valence_spin_splitting_coefficient_α_eV_Å": "under 0.05", "conduction_spin_splitting_meV": 0, "conduction_spin_splitting_coefficient_α_eV_Å": "under 0.05"}, "ground_state": {"method": "r²SCAN+rVV10", "program": "dft", "energy_above_hull_meV_per_atom": 195, "magnetic_order": "none"}, "notes_on_the_results": {"notes": ["Without the coupling, neither edge is a threefold level that lies clear of the other bands, so no split-off energy is given.", "Spins at the valence edge: the band's two branches lie within 1 meV of each other. Near Γ they have no splitting that is linear in k, or one with a coefficient under 0.05 eV Å. The fit gives about 0.010, which is too small to be resolved here.", "Spins at the conduction edge: the band's two branches lie within 1 meV of each other. Near Γ they have no splitting that is linear in k, or one with a coefficient under 0.05 eV Å. The fit gives about 0.011, which is too small to be resolved here.", "The remaining notes are on the crystal's structure and ground state.", "The crystal's relaxation moved far from the starting structure."]}, "run_times": {"this_property": ["r²SCAN single point, 2 runs (78 atoms): 14 s (12 k-points) and 45 s (48 k-points) on 16 vCPUs.", "r²SCAN single point with band energies, 2 runs (78 atoms, 12 k-points): 22 s (bands at 38 k-points) and 26 s (bands at 5 k-points) on 16 vCPUs.", "r²SCAN+SOC single point with band energies (78 atoms, 12 k-points, with a search for the band edges over many further k-points): 2.3 min on 16 vCPUs (AMD EPYC).", "Together these used 65 vCPU-minutes."]}}